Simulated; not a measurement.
{"formula": "MnGaAlO4", "space_group": "Cmcm", "property": "Bader charges", "method": {"name": "r²SCAN+U (U = 1.7 eV on Mn), with Bader's analysis of the density", "program": "our DFT code", "known_error": "In our tests on over 100 crystals, our DFT code's and VASP's mean charges of an element differed by 0.01 e in the median, and by about 0.3 e at most, in perchlorates, where our DFT code's match a calculation with all the electrons."}, "notes": ["A Bader charge is not an oxidation state: in a salt it's usually smaller, and in an alloy it also counts how the atoms share the space.", "Our own script averages the atoms' charges, and gives any maximum of the density on a bond between two like atoms of a non-metal or metalloid to those atoms.", "The remaining notes are on the crystal's structure and ground state.", "In our tests on oxides of divalent Mn or Ni, the gap in r²SCAN with a U was mostly too narrow, by up to 1.8 eV.", "r²SCAN+U can choose the wrong magnetic order, or give one to a crystal that really has none."], "structure": {"cell": {"a": 5.855, "b": 8.893, "c": 6.055}, "sites": [["Mn", "4a", 0, 0, 0], ["Ga", "4c", 0, 0.3493, 0.25], ["Al", "4c", 0, 0.6462, 0.25], ["O", "8f", 0, 0.2448, 0.5089], ["O", "8g", 0.2229, 0.506, 0.25]], "relaxed_in": "r²SCAN+U (U = 1.7 eV on Mn)", "starting_structure": "a calculated one from the Alexandria database"}, "values": {"mean_charges_e": {"Mn": 1.57, "Ga": 1.9, "Al": 2.55, "O": -1.5}, "mean_basin_volumes_Å3": {"Mn": 9.8, "Ga": 8.8, "Al": 3.6, "O": 14.1}}, "ground_state": {"method": "r²SCAN+U", "program": "our DFT code", "energy_above_hull_meV_per_atom": 106, "magnetic_order": "antiferromagnetic"}, "run_times": {"this_property": ["Our DFT code, r²SCAN+U single point with Bader charges (14 atoms, 240 k-points, spin-polarised): 20 s on 16 vCPUs (AMD EPYC)."]}}